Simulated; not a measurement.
{"formula": "Ba3Co2O8", "space_group": "R-3m", "property": "relaxed structure and formation energy", "method": {"name": "r²SCAN+U (U = 2.3 eV on Co)", "program": "dft", "known_error": "On oxides and halides with a U in our tests, it missed measured formation enthalpies by 0.03 eV per atom and volumes by 1% on average. Its competing phases and elements may have used any of our builds. Put on one zero, their energies agreed within 0.13 meV per atom in nine of ten, but about one magnetic run in fifty ended in another state."}, "notes": ["A learned potential took the relaxation's first steps, and DFT finished it. No distortion of lower symmetry was looked for, except any that an order of spins or orbitals brings, so the crystal may be unstable against one.", "The hull is built from a list of measured and predicted phases of these elements, in the same method. Most of those were relaxed by a learned potential and then loosely by DFT, which in a few left the potential's cell as it was.", "The energies of the metals with a U, and of O₂, F₂ and Cl₂, each have a shift that is fitted to measured formation enthalpies.", "A label such as Ba1 counts that element's sites, in the structure's order.", "The formation energy is relative to bcc Ba, Co's fitted energy and O₂'s fitted energy.", "Our list of phases has no other structure of this formula, so none was compared.", "In a compound of low-spin Fe, Co or Ni without moments, the gap in r²SCAN+U can be too wide as well as too narrow."], "structure": {"cell": {"a": 5.666, "c": 21.543}, "sites": [["Ba", "3a", 0, 0, 0], ["Ba", "6c", 0, 0, 0.2086], ["Co", "6c", 0, 0, 0.4075], ["O", "6c", 0, 0, 0.3301], ["O", "18h", 0.1616, 0.8384, 0.5655]], "relaxed_in": "r²SCAN+U (U = 2.3 eV on Co)", "before_relaxation": {"source": "a calculated one from the Alexandria database", "space_group": "R-3m", "cell": {"a": 5.717, "c": 22.226}, "sites": [["Ba", "3a", 0, 0, 0], ["Ba", "6c", 0, 0, 0.2088], ["Co", "6c", 0, 0, 0.4068], ["O", "6c", 0, 0, 0.3284], ["O", "18h", 0.1648, 0.8352, 0.5651]]}}, "values": {"formation_energy_eV_per_atom": -1.877, "energy_above_hull_meV_per_atom": 132, "band_gap_eV": 1.33, "gap_is_direct": false, "least_direct_gap_eV": 1.4, "density_g_per_cm3": 5.47, "volume_Å3_per_atom": 15.36, "magnetic_order": "none", "list_of_orders": [{"order": "spins opposed in none of the Co–Co pairs at 4.14 Å and all at 4.57 Å (2.5 μB on Co)", "energy_meV_per_magnetic_atom": -5.9}, {"order": "spins opposed in all of the Co–Co pairs at 4.14 Å and none at 4.57 Å (2.5 μB on Co)", "energy_meV_per_magnetic_atom": -5.2}, {"order": "spins opposed in all of the Co–Co pairs at 4.14 Å and all at 4.57 Å (2.6 μB on Co)", "energy_meV_per_magnetic_atom": -1.4}, {"order": "parallel spins (2.5 μB on Co)", "energy_meV_per_magnetic_atom": 0}], "dimensions_of_bonding": 3, "is_polar": false, "nearest_neighbours_Å": {"Co–O": 1.67, "Ba–O": 2.62}, "neighbours": {"Ba1": "12 O (6 at 2.75 and 6 at 3.27 Å)", "Ba2": "10 O (1 at 2.62, 3 at 2.86 and 6 at 2.88 Å)", "Co": "4 O (1 at 1.67 and 3 at 1.69 Å) [CoO₄ tetrahedron]", "O1": "1 Co at 1.67 Å and 4 Ba (1 at 2.62 and 3 at 3.27 Å)", "O2": "1 Co at 1.69 Å and 4 Ba (1 at 2.75, 1 at 2.86 and 2 at 2.88 Å)"}, "shortest_distances_of_other_pairs_Å": {"Ba–Co": 3.45, "Ba–Ba": 3.74, "Co–Co": 3.99}, "lowest_mixture_of_other_formulas": [{"formula": "BaCoO3", "space_group": "P6_3/mmc", "share_of_atoms": 0.769, "formation_energy_eV_per_atom": -1.956, "structure_is_from": "the Materials Project"}, {"formula": "BaO2", "space_group": "I4/mmm", "share_of_atoms": 0.231, "formation_energy_eV_per_atom": -2.186, "structure_is_from": "the Materials Project"}], "energy_above_that_mixture_meV_per_atom": 132}, "notes_on_the_results": {"notes": ["Through its 12 O, Ba1 shares faces with 8 Ba, and edges with 6 Ba and 6 Co. Through its 10 O, Ba2 shares faces with 7 Ba, edges with 3 Co, and corners with 6 Ba and 4 Co. Through its 4 O, Co shares edges with 6 Ba, and corners with 4 Ba.", "The relaxed crystal is itself among the listed phases, one built by analogy with a form of Ba₃Mn₂O₈.", "This is the lowest state found from 14 collinear starts. The list's distances and energies, per Co, are from rougher runs with fewer k-points, on the structure relaxed from parallel spins. With the two compared states relaxed and with the full k-points, this state lies 125 meV per Co below parallel spins. The list leaves out further states, from +23 up.", "Occupations of the d shells' natural orbitals, out of 1 for each spin, with U = 2.3 eV on Co: Co, 0.99 × 2, 0.52 × 3 in both spins.", "The band gap is indirect, from a point near k = (0.33, 0.33, 0.03) to the zone-boundary point k = (0, 0.5, 1). The least direct gap lies at a point near k = (0.46, 0, 0.96). Here k is in the reciprocal axes of the conventional cell."]}, "run_times": {"relaxation_and_ground_state": ["The learned potential PET-OMat, first guess at the structure, which DFT may not use (13 atoms): 9 s on 4 vCPUs (Intel Xeon).", "r²SCAN+U single point, 10 runs (13 atoms): from 10 s (196 k-points, light settings) to 22 s (196 k-points, spin-polarised, light settings) on 4 vCPUs (AMD EPYC), summing to 2.5 min.", "r²SCAN+U single point, 12 runs (spin-polarised): from 8 s (13 atoms, 108 k-points, light settings) to 27 s (52 atoms, 64 k-points, light settings) on 16 vCPUs (AMD EPYC), summing to 3.1 min.", "r²SCAN+U search for the lowest filling of the orbitals (13 atoms, 16 k-points, spin-polarised, light settings): 1.9 min on 4 vCPUs (AMD EPYC).", "r²SCAN+U relaxation, 4 runs (13 atoms): from 13 s (196 k-points, spin-polarised, 6 steps) to 46 s (192 k-points, spin-polarised, 10 steps) on 16 vCPUs (AMD EPYC), summing to 1.9 min.", "r²SCAN+U single point (13 atoms, 196 k-points, spin-polarised, light settings): 27 s on 4 vCPUs (AMD EPYC).", "r²SCAN+U single point with band energies, 3 runs (13 atoms, 196 k-points): from 12 s (bands at 52 k-points) to 16 s (bands at 53 k-points) on 4 vCPUs (AMD EPYC), summing to 42 s.", "Together these used 1.7 vCPU-hours."]}}